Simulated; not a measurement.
{"series": "Loss of an alkene from X in BiX3, in the gas", "what_changes": "the ligand X", "about": "These values are gathered from the members' own records, and the series may have further members that aren't given here. A pair of members is compared in the methods that have both. The methods disagree on it if two put it in opposite orders, each by more than any stated margin, and it's otherwise too close to tell if one is within that margin. Signs are counted likewise. A percentage is null where the mean size is within the margin. Agreement between methods doesn't show that they're right.", "quantities": [{"quantity": "the reaction's enthalpy at 298 K, in kJ/mol", "methods_and_checks": ["Single points, in Gaussian bases, on PBE0-D3(BJ) structures, with shared vibrational and spin–orbit terms. CCSD(T) is in a triple-zeta basis, with MP2's correction to quadruple zeta. A member may never have been made. The check that follows covers only the members that are marked as within it. On 16 measured enthalpies of reductive elimination (of H2, CH4, SiH4 or a halogen, mostly from groups 13 and 14), ωB97M-V is off by a mean of 11 kJ/mol (3.7%), and passes the marks that were set beforehand."], "members": [{"member": "Bi(NHtBu)3 (X = NHtBu, tert-butylamido)", "ωB97M-V": 67.0, "PBE0-D3(BJ)": 73.3, "r²SCAN-D4": 65.5, "ωB97M(2)": 71.8}, {"member": "Bi(NEtMe)3 (X = NEtMe, ethylmethylamido)", "ωB97M-V": 82.6, "PBE0-D3(BJ)": 95.8, "r²SCAN-D4": 86.4, "ωB97M(2)": 85.5, "CCSD(T)": 80.2}, {"member": "Bi(NEt2)3 (X = NEt2, diethylamido)", "ωB97M-V": 74.6, "PBE0-D3(BJ)": 88.2, "r²SCAN-D4": 78.5, "ωB97M(2)": 77.6}, {"member": "Bi(NiPr2)3 (X = NiPr2, diisopropylamido)", "ωB97M-V": 42.9, "PBE0-D3(BJ)": 52.0, "r²SCAN-D4": 38.8, "ωB97M(2)": 42.5}, {"member": "Bi(OEt)3 (X = OEt, ethoxo)", "ωB97M-V": 54.1, "PBE0-D3(BJ)": 66.2, "r²SCAN-D4": 59.2, "ωB97M(2)": 56.8, "CCSD(T)": 51.8}, {"member": "Bi(OiPr)3 (X = OiPr, isopropoxo)", "ωB97M-V": 63.2, "PBE0-D3(BJ)": 69.5, "r²SCAN-D4": 64.0, "ωB97M(2)": 65.1, "CCSD(T)": 61.6}, {"member": "Bi(OtBu)3 (X = OtBu, tert-butoxo)", "ωB97M-V": 60.6, "PBE0-D3(BJ)": 64.1, "r²SCAN-D4": 61.5, "ωB97M(2)": 64.3}], "agreement": {"margin": 4.0, "all methods": {"on_each_member's_sign": {"agree": 7, "disagree": 0}, "on_each_pair's_order": {"agree": 16, "disagree": 0, "too_close_to_tell": 5}}, "PBE0-D3(BJ) against ωB97M-V": {"on_each_member's_sign": {"agree": 7, "disagree": 0}, "on_each_pair's_order": {"agree": 17, "disagree": 0, "too_close_to_tell": 4}, "mean_difference": 9.16, "mean_absolute_difference_as_percent_of_the_mean_size": 14.4, "mean_absolute_difference_in_changes_between_members_as_percent_of_their_mean_size": 30.0}, "r²SCAN-D4 against ωB97M-V": {"on_each_member's_sign": {"agree": 7, "disagree": 0}, "on_each_pair's_order": {"agree": 17, "disagree": 0, "too_close_to_tell": 4}, "mean_difference": 1.27, "mean_absolute_difference_as_percent_of_the_mean_size": 4.5, "mean_absolute_difference_in_changes_between_members_as_percent_of_their_mean_size": 24.9}, "ωB97M(2) against ωB97M-V": {"on_each_member's_sign": {"agree": 7, "disagree": 0}, "on_each_pair's_order": {"agree": 19, "disagree": 0, "too_close_to_tell": 2}, "mean_difference": 2.66, "mean_absolute_difference_as_percent_of_the_mean_size": 4.4, "mean_absolute_difference_in_changes_between_members_as_percent_of_their_mean_size": 11.7}, "CCSD(T) against ωB97M-V": {"on_each_member's_sign": {"agree": 3, "disagree": 0}, "on_each_pair's_order": {"agree": 3, "disagree": 0}, "mean_difference": -2.1, "mean_absolute_difference_as_percent_of_the_mean_size": 3.2, "mean_absolute_difference_in_changes_between_members_as_percent_of_their_mean_size": 2.8}}}, {"quantity": "the saddle point's enthalpy over the separate reactants at 298 K, in kJ/mol", "methods_and_checks": ["Single points, in Gaussian bases, on PBE0-D3(BJ) structures, with shared vibrational and spin–orbit terms. CCSD(T) is in a triple-zeta basis, with MP2's correction to quadruple zeta. A member may never have been made. The check that follows covers only the members that are marked as within it. A check on 9 measured activation energies (of β-hydride elimination from alkyls of B, Al and Ga, and of the decay of SiH4, Si2H6 and GeH4) missed its marks, as only 5 gave a saddle in PBE0. With ωB97M-V added for such saddles, 9 of the same cases give one, and ωB97M-V is off by a mean of 10 kJ/mol (6.3%), and most on Si2H6, whose saddle lies under its products. Its changes between like molecules are 83% off, and too few are clear for a verdict."], "members": [{"member": "Bi(NHtBu)3 (X = NHtBu, tert-butylamido)", "ωB97M-V": 270.3, "PBE0-D3(BJ)": 251.1, "r²SCAN-D4": 241.5, "ωB97M(2)": 271.1}, {"member": "Bi(NEtMe)3 (X = NEtMe, ethylmethylamido)", "ωB97M-V": 256.0, "PBE0-D3(BJ)": 242.3, "r²SCAN-D4": 232.0, "ωB97M(2)": 254.8, "CCSD(T)": 250.0}, {"member": "Bi(NEt2)3 (X = NEt2, diethylamido)", "ωB97M-V": 252.6, "PBE0-D3(BJ)": 239.2, "r²SCAN-D4": 230.4, "ωB97M(2)": 251.9}, {"member": "Bi(NiPr2)3 (X = NiPr2, diisopropylamido)", "ωB97M-V": 237.0, "PBE0-D3(BJ)": 229.0, "r²SCAN-D4": 221.3, "ωB97M(2)": 238.4}, {"member": "Bi(OEt)3 (X = OEt, ethoxo)", "ωB97M-V": 252.8, "PBE0-D3(BJ)": 245.6, "r²SCAN-D4": 231.5, "ωB97M(2)": 251.3, "CCSD(T)": 251.9}, {"member": "Bi(OiPr)3 (X = OiPr, isopropoxo)", "ωB97M-V": 247.9, "PBE0-D3(BJ)": 239.3, "r²SCAN-D4": 223.0, "ωB97M(2)": 244.5, "CCSD(T)": 248.0}, {"member": "Bi(OtBu)3 (X = OtBu, tert-butoxo)", "ωB97M-V": 232.6, "PBE0-D3(BJ)": 223.1, "r²SCAN-D4": 207.2, "ωB97M(2)": 230.7}], "agreement": {"margin": 4.0, "all methods": {"on_each_member's_sign": {"agree": 7, "disagree": 0}, "on_each_pair's_order": {"agree": 14, "disagree": 0, "too_close_to_tell": 7}}, "PBE0-D3(BJ) against ωB97M-V": {"on_each_member's_sign": {"agree": 7, "disagree": 0}, "on_each_pair's_order": {"agree": 16, "disagree": 0, "too_close_to_tell": 5}, "mean_difference": -11.4, "mean_absolute_difference_as_percent_of_the_mean_size": 4.6, "mean_absolute_difference_in_changes_between_members_as_percent_of_their_mean_size": 33.5}, "r²SCAN-D4 against ωB97M-V": {"on_each_member's_sign": {"agree": 7, "disagree": 0}, "on_each_pair's_order": {"agree": 17, "disagree": 0, "too_close_to_tell": 4}, "mean_difference": -23.2, "mean_absolute_difference_as_percent_of_the_mean_size": 9.3, "mean_absolute_difference_in_changes_between_members_as_percent_of_their_mean_size": 32.2}, "ωB97M(2) against ωB97M-V": {"on_each_member's_sign": {"agree": 7, "disagree": 0}, "on_each_pair's_order": {"agree": 18, "disagree": 0, "too_close_to_tell": 3}, "mean_difference": -0.929, "mean_absolute_difference_as_percent_of_the_mean_size": 0.6, "mean_absolute_difference_in_changes_between_members_as_percent_of_their_mean_size": 13.2}, "CCSD(T) against ωB97M-V": {"on_each_member's_sign": {"agree": 3, "disagree": 0}, "on_each_pair's_order": {"agree": 0, "disagree": 0, "too_close_to_tell": 3}, "mean_difference": -2.27, "mean_absolute_difference_as_percent_of_the_mean_size": 0.9, "mean_absolute_difference_in_changes_between_members_as_percent_of_their_mean_size": 75.3}}}]}